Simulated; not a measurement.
{"formula": "Hf3Cu4Sn4", "space_group": "I-42m", "property": "Mössbauer parameters", "of": {"nucleus": "119Sn"}, "method": {"name": "r²SCAN", "program": "dft", "known_error": "In our tests its isomer shifts missed 27 measured ones by 0.12 mm/s on average, and its splittings were typically a quarter off, and too large for tin(II)."}, "notes": ["The parameters are for atoms at rest. Velocities are for the γ ray of 23.87 keV. The splitting has the sign of eQVzz, for the excited level's tabulated quadrupole moment Q of −132 mb (Stone, IAEA, INDC(NDS)-0833, 2021). A site's number counts its element's sites in the structure's order.", "The isomer shift is against CaSnO₃ or SnO₂, from the density at the nucleus by a straight line that is fitted to the measured shifts of 27 sites. How well it ranks similar crystals hasn't been tested.", "Spin–orbit coupling is left out, which can move the gradients at and beside Hf and Sn. In our tests it moved some heavy elements' by next to nothing, and Bi's in Bi₂Se₃ by over half.", "Where the asymmetry is near 1, the signs and Vzz's axis say little.", "The remaining notes are on the crystal's structure and ground state.", "r²SCAN puts grey tin, the reference for Sn, about 0.1 eV per atom too far below white tin, the metal (against the real difference in Mehl et al., arXiv:2010.07168). So a metal's formation energy can be about 0.1 eV too high for each Sn atom, as our fit to measured intermetallics also finds, with a wide scatter. That changes its energy above the hull only where elemental Sn is a competing phase."], "caution": "The crystal's structure or ground state is in some doubt; see the notes after the results.", "structure": {"cell": {"a": 6.121, "c": 12.21}, "sites": [["Hf", "2a", 0, 0, 0], ["Hf", "4d", 0, 0.5, 0.25], ["Cu", "8i", 0.2455, 0.2455, 0.1256], ["Sn", "4c", 0, 0.5, 0], ["Sn", "4e", 0, 0, 0.2598]], "relaxed_in": "r²SCAN", "starting_structure": "a calculated one from the Open Quantum Materials Database"}, "values": {"sites": {"Sn1": {"isomer_shift_mm_per_s": 1.62, "quadrupole_splitting_mm_per_s": -1.16, "Vzz_1e21_V_per_m2": 13.9, "asymmetry": 0.0, "Vzz_axis": "at right angles to c"}, "Sn2": {"isomer_shift_mm_per_s": 1.59, "quadrupole_splitting_mm_per_s": 0.83, "Vzz_1e21_V_per_m2": -9.02, "asymmetry": 0.82, "Vzz_axis": "at right angles to c"}}, "mean_isomer_shift_mm_per_s": 1.61}, "ground_state": {"method": "r²SCAN", "program": "dft", "energy_above_hull_meV_per_atom": 4, "magnetic_order": "none"}, "notes_on_the_results": {"notes": ["By Löwdin's projections, Sn1's valence shell holds 1.42 s and 3.22 p electrons, of which the p orbital along the axis of Vzz holds 0.97 electrons, and the two across it 1.13 each on average; Sn2's valence shell holds 1.39 s and 3.22 p electrons, of which the p orbital along the axis of Vzz holds 1.14 electrons, and the two across it 1.04 each on average. These counts move charge from anions to cations, so they compare only between sites with like neighbours, and to about 0.03 electron. In our tests an imbalance of under 0.2 electron followed the gradient poorly. In a few test crystals an s electron was worth about +3.6 mm/s of shift, and a p electron −0.4.", "The remaining notes are on the crystal's structure and ground state.", "The ground state's bands, in r²SCAN, touch or overlap only slightly, and that functional can close a real gap."]}, "run_times": {"this_property": ["r²SCAN single point with electric field gradients (11 atoms, 864 k-points): 30 s on 16 vCPUs (AMD EPYC).", "r²SCAN single point with electric field gradients (11 atoms, 392 k-points): 31 s on 4 vCPUs (AMD EPYC).", "r²SCAN single point (11 atoms, 392 k-points): 40 s on 4 vCPUs (AMD EPYC).", "Together these used 13 vCPU-minutes."]}}